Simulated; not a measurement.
{"property": "formation energy and charge levels of a defect in a 2D semiconductor or insulator", "host": "monolayer PtSe₂ (1T)", "formula": "PtSe2", "defect": "Rh on a site of Pt beside an adatom of H", "symbol": "Rh_Pt–H_ad", "series": ["Atoms on a site of Pt, beside an adatom of H, in monolayer PtSe₂, with what is put in changing", "Monolayers with Rh on the site of a cation beside H as an adatom, with the host changing"], "method": "Plane-wave PAW DFT in our DFT code, on a free-standing monolayer that repeats only in its plane, with no symmetry and no vibrations. r²SCAN+rVV10 made 108 rough relaxations in a cell of 36 sites at one k-point, from different sites, remade bonds, random moves and net spins, and from the lowest neutral shapes among 120 relaxations in a learned potential. The search had no starts from the learned potential PET-MAD. In 3,051 other cases its starts gave a neutral form over 0.1 eV (4% of a typical gap) below the other first starts' in 1.0%, and such a form of another defect in 2.4%. That test covered only neutral states. r²SCAN+rVV10 relaxed the lowest few at each charge in the main cell of 75 sites at Γ, and HSE06, which has no dispersion here, relaxed the lowest few of those, and each charge's shape at the next. r²SCAN+rVV10 also tried HSE06's lowest. rev-vdW-DF2 relaxed only r²SCAN+rVV10's lowest, or failing that HSE06's. Each of these three functionals has its own lattice, which is held. Forces were brought under 0.025 eV/Å. The charges from −2 to +2 were tried. The screened hybrid is a single point on HSE06's structure. It is r²SCAN with a share of exact exchange that follows the sheet's calculated screening, from 6% at short range to 100% at long range. Spin–orbit coupling is only in the values that name it, which are single points with any moment along the normal. Each listed charge's lowest state in the main cell was tested by our DFT code's search for lower electronic states. A charged cell is corrected to a lone defect by our own form of the dielectric-slab correction (after Komsa and others, Phys. Rev. X 4, 031044), with r²SCAN+rVV10's static polarisabilities and the far atoms' potentials.", "lab_check_and_known_error": "This kind missed its lab check for levels, sites and ionisation energies, and passed it for the type of doping. The levels were measured by tunnelling in Mo and W dichalcogenides on substrates, while these sheets are free, and are themselves uncertain by 0.1 to 0.35 eV. With spin–orbit shifts added, HSE06's one-electron levels missed 21 measured depths by 0.30 eV on average (14% of the gap, against a mark of 10%), mostly by being shallower, and ordered 87% of clearly different pairs rightly. Its charge transition levels missed 12 by 0.29 eV (15%), the screened hybrid's by 0.27 (14%), and both ordered only 55% rightly. HSE06 had the measured type of doping in 24 of 26 cases, and the site, shape or spin in 10 of 14, some of them measured on thicker crystals, and two hosts' ionisation energies missed by 3% on average. Before doubtful measurements were set aside those were 25 of 29, 10 of 15 and, for three hosts, 6%. No formation energy was checked against a measurement. In r²SCAN+rVV10, and mostly in Mo and W dichalcogenides, a cell about twice as large moved formation energies and levels by 0.02 eV on average (under 1% of the mean energy or gap), though a shallow carrier's can move by 0.2. In that functional VASP repeated 49 formation energies to 0.02 eV on average (0.7% of their mean size), and 99 levels to under 0.01 eV (0.3% of the gap). In 59 cases from across this kind, a search with three times the starts found an HSE06 state that was over 0.1 eV lower (4% of a typical gap) at 10 of 195 charges, by up to 0.85 eV, though at none in a Mo or W dichalcogenide.", "definitions": "A defect counts as named while its guests stay near their sites and no other atom leaves its own by most of a bond. Other defects of the same atoms, such as swaps, weren't searched in full. Charge transition levels are thermodynamic, between the lowest shapes and spins found at each charge, and include the weakly screened energy of charging a sheet in vacuum. Of the band gaps, only the screened hybrid's and G₀W₀'s have that energy too, so a level just beyond another method's edge (a negative depth) can be inside a free sheet's gap. The screened hybrid's depths can be a few tenths of an eV too large, as its gap is mostly wider than G₀W₀'s and lacks spin–orbit coupling. A substrate or a dielectric would narrow the gap, and make donors and acceptors shallower. A carrier spreads over the cell if its mean weight on the outer half of the atoms is over 60% of that on all. A charge that is only such a carrier isn't counted, and a method that doesn't hold a charge has no value for its levels. A defect that is positive at mid-gap acts as a donor, and one that is negative as an acceptor, while a neutral one may still be a deep trap. There two charges are given where a level lies within 0.1 eV, and a neutral defect's spread carrier counts as given up. The screening length is 2π times the in-plane polarisability. One-electron levels are Kohn–Sham eigenvalues above that method's valence band, aligned by the far atoms with no charge correction. They're among the ten bands on either side of the last filled one, less those that spread over the cell. Without spin or spin–orbit coupling each holds two electrons. HSE06's solid reservoirs have r²SCAN+rVV10's cells, which are scaled to its own minimum unless they hold layers, chains or molecules. In a limit that is rich in one of the host's elements, the monolayer sets the other's, and no further compound is considered. A method in which the monolayer is unstable against its elements has no such limits. Heights count from the bent sheet, and nearest atoms are in Å from the defect's middle, with z along the normal. Moments are Hirshfeld's. A small v is a vacancy.", "notes": ["HSE06 suits metals poorly, so its formation energies that rest on metallic Pt are less sure, though the levels don't rest on that. In HSE06, r²SCAN+rVV10 and rev-vdW-DF2 that metal has a cohesion of about 4.9, 6.1 and 5.9 eV an atom.", "HSE06 suits metals poorly, so its formation energies that rest on metallic Rh are less sure, though the levels don't rest on that. In HSE06, r²SCAN+rVV10 and rev-vdW-DF2 that metal has a cohesion of about 4.4, 5.8 and 6.1 eV an atom.", "At the charge +2, HSE06 didn't hold a further hole at the defect.", "In HSE06 the level to the charge -2 lies well inside the conduction band, and isn't listed."], "host_values": {"lattice_constants_Å": {"HSE06": [3.692], "r²SCAN+rVV10": [3.684], "rev-vdW-DF2": [3.719]}, "bonds_in_HSE06_Å": {"Pt–Se": [2.5]}, "band_gap_eV": {"HSE06": 1.98, "screened hybrid": 2.47, "r²SCAN+rVV10": 1.57, "rev-vdW-DF2": 1.3, "r²SCAN+rVV10 with spin–orbit coupling": 1.4, "G₀W₀ from r²SCAN, on HSE06's structure": 2.35}, "valence_band_from_the_vacuum_eV": {"HSE06": -6.13, "screened hybrid": -6.44, "r²SCAN+rVV10": -5.95, "rev-vdW-DF2": -5.86, "r²SCAN+rVV10 with spin–orbit coupling": -5.75}, "static_screening_length_in_r²SCAN+rVV10_Å": 45.9, "formation_energy_eV_per_formula_unit": {"HSE06": -1.55, "r²SCAN+rVV10": -1.06, "rev-vdW-DF2": -0.88}}, "formation_energy_when_neutral_eV": {"from fcc Rh, H₂ gas and fcc Pt": {"HSE06": 0.19, "r²SCAN+rVV10": 0.48, "rev-vdW-DF2": 0.59}, "on the two limits": "They are lower bounds, since a guest's own compounds with the host's elements may form first, which can raise them by several eV.", "Pt-rich, with Rh from fcc Rh and H from H₂ gas": {"HSE06": 0.19, "r²SCAN+rVV10": 0.48, "rev-vdW-DF2": 0.59}, "Se-rich, with Rh from fcc Rh and H from H₂ gas": {"HSE06": -1.36, "r²SCAN+rVV10": -0.58, "rev-vdW-DF2": -0.29}}, "energy_to_part_it_into_its_two_neutral_defects_eV": {"HSE06": 1.27, "r²SCAN+rVV10": 1.05, "rev-vdW-DF2": 0.93}, "charge_with_the_Fermi_level_at_mid_gap": {"HSE06": "0", "screened hybrid": "0", "r²SCAN+rVV10": "0", "rev-vdW-DF2": "0"}, "charges_stable_within_the_gap": {"HSE06": [0, -1], "screened hybrid": [1, 0, -1]}, "charge_transition_levels": [{"transition": "(+1/0)", "from_the_vacuum_eV": {"HSE06": -6.32, "screened hybrid": -6.28, "r²SCAN+rVV10": -6.18, "rev-vdW-DF2": -6.11}, "above_the_valence_band_eV": {"HSE06": -0.19, "screened hybrid": 0.16, "r²SCAN+rVV10": -0.23, "rev-vdW-DF2": -0.25}, "below_the_conduction_band_eV": {"HSE06": 2.16, "screened hybrid": 2.31, "r²SCAN+rVV10": 1.8, "rev-vdW-DF2": 1.55}}, {"transition": "(0/-1)", "from_the_vacuum_eV": {"HSE06": -4.41, "screened hybrid": -4.48, "r²SCAN+rVV10": -4.46, "rev-vdW-DF2": -4.48, "r²SCAN+rVV10 with spin–orbit coupling": -4.44}, "above_the_valence_band_eV": {"HSE06": 1.72, "screened hybrid": 1.96, "r²SCAN+rVV10": 1.49, "rev-vdW-DF2": 1.38, "r²SCAN+rVV10 with spin–orbit coupling": 1.31}, "below_the_conduction_band_eV": {"HSE06": 0.26, "screened hybrid": 0.51, "r²SCAN+rVV10": 0.08, "rev-vdW-DF2": -0.08, "r²SCAN+rVV10 with spin–orbit coupling": 0.08}}], "agreement_of_the_methods": "HSE06, r²SCAN+rVV10 and rev-vdW-DF2 agree on the sign of the formation energy from the elements, and span 0.40 eV, or 68% of the largest. HSE06, screened hybrid, r²SCAN+rVV10 and rev-vdW-DF2 agree on its charge at mid-gap. From the vacuum, the 4 functionals' (+1/0) levels span 0.21 eV, or 11% of HSE06's gap. From the vacuum, the 4 functionals' (0/-1) levels span 0.07 eV, or 4% of HSE06's gap.", "states": [{"charge": 1, "method": "HSE06", "net_spin_μB": 1, "structure": "One Rh lies 0.07 Å sideways from a site of Pt, with 6 Se at 2.42, 2.48 (×2), 2.49 and 2.53 (×2) Å. One H lies 1.36 Å beyond the sheet's outer plane of atoms, in line with a site of Se along the normal, with 1 Se at 1.48 Å. The Rh and the H are 3.56 Å apart.", "largest_moments_μB": ["Se 0.08", "Se 0.07", "Se 0.07", "Se 0.07", "Se 0.06"], "Bader_charges_e": ["Rh +0.29", "H -0.03"], "one_electron_levels_in_the_gap_eV": {"HSE06": ["1.96: up, empty, 58% on Se, 37% on Pt", "0.23: down, empty, 85% on Se, 12% on Pt", "1.96: down, empty, 58% on Se, 37% on Pt"]}, "charge_correction_eV": 0.73, "nearest_atoms": ["Rh 1.03 0.60 0.03", "H -1.03 -0.60 2.67", "Se -0.86 -0.49 1.20", "Se 2.78 1.61 -1.29", "Se 0.96 -1.57 -1.28", "Se -0.88 1.61 -1.28", "Se 1.01 2.71 1.34", "Se 2.85 -0.48 1.34", "Pt -0.89 -2.67 0.03", "Pt -2.76 0.57 0.03", "Pt 4.67 0.58 0.01", "Pt 2.84 3.76 0.01", "Pt -0.86 3.74 0.03", "Pt 2.80 -2.62 0.03", "Se -2.75 -3.73 1.33", "Se -4.61 -0.51 1.33"]}, {"charge": 0, "method": "HSE06", "net_spin_μB": 0, "structure": "One Rh lies 0.05 Å along the normal and 0.06 Å sideways from a site of Pt, with 6 Se at 2.44, 2.46 (×2), 2.48 and 2.52 (×2) Å. One H lies 1.36 Å beyond the sheet's outer plane of atoms, in line with a site of Se along the normal, with 1 Se at 1.48 Å. The Rh and the H are 3.57 Å apart.", "Bader_charges_e": ["Rh +0.31", "H -0.05"], "one_electron_levels_in_the_gap_eV": {"HSE06": ["1.95: empty, 58% on Se, 37% on Pt"], "r²SCAN+rVV10 with spin–orbit coupling": ["1.34 (×2): empty"]}, "nearest_atoms": ["Rh 1.05 0.61 0.07", "H -1.05 -0.61 2.68", "Se -0.84 -0.49 1.21", "Se 2.82 1.63 -1.25", "Se 1.01 -1.54 -1.25", "Se -0.83 1.65 -1.25", "Se 2.88 -0.48 1.33", "Se 1.03 2.73 1.34", "Pt -2.73 0.59 0.04", "Pt -0.85 -2.66 0.04", "Pt 4.70 0.58 0.01", "Pt 2.85 3.78 0.01", "Pt -0.84 3.78 0.04", "Pt 2.85 -2.62 0.04", "Se -4.58 -0.50 1.33", "Se -2.72 -3.72 1.33"], "next_states_found": [{"higher_by_eV": {"HSE06": 0.19}, "net_spin_μB": 0, "structure": "One Rh lies on a site of Pt, with 1 H at 1.86 Å and 6 Se at 2.41, 2.49 (×4) and 2.93 Å. One H lies 1.60 Å along the normal and 0.91 Å sideways from a site of Pt, with 1 Se at 1.54 Å and 1 Rh at 1.86 Å. The Rh and the H are 1.86 Å apart."}]}, {"charge": -1, "method": "HSE06", "net_spin_μB": 1, "structure": "One Rh lies 0.07 Å along the normal and 0.05 Å sideways from a site of Pt, with 6 Se at 2.47 (×3) and 2.50 (×3) Å. One H lies 1.16 Å beyond the sheet's outer plane of atoms, leaning from its nearest atom, with 1 Se at 1.49 Å. Of the host's atoms, these have drawn apart: Pt–Se from 2.50 to 3.05 Å. The Rh and the H are 3.07 Å apart.", "largest_moments_μB": ["Se 0.37", "Pt 0.36"], "Bader_charges_e": ["Rh +0.32", "H -0.10"], "one_electron_levels_in_the_gap_eV": {"HSE06": ["0.02: up, filled, 80% on Se, 14% on Pt, 7% on Rh", "0.51: up, filled, 65% on Se, 32% on Pt", "0.04: down, filled, 80% on Se, 13% on Pt, 6% on Rh", "1.76: down, empty, 57% on Se, 39% on Pt"], "r²SCAN+rVV10 with spin–orbit coupling": ["0.03 (×2): filled", "0.09 (×2): filled", "0.49: filled", "1.16: empty"]}, "charge_correction_eV": 0.74, "nearest_atoms": ["Rh 0.29 0.91 0.16", "H -0.29 -0.91 2.56", "Se -1.31 -0.29 1.66", "Se -1.54 1.95 -1.19", "Se 2.05 1.98 -1.21", "Se 0.28 -1.19 -1.16", "Se 2.17 -0.13 1.38", "Se 0.26 3.09 1.37", "Se 0.31 -3.37 1.39", "Pt -1.54 -2.27 0.16", "Pt 3.96 0.94 0.03", "Pt 2.13 -2.27 0.08", "Pt -1.58 4.12 0.04", "Pt 2.10 4.13 0.05", "Pt -3.50 0.99 -0.04"], "next_states_found": [{"higher_by_eV": {"HSE06": 0.06}, "net_spin_μB": 1, "structure": "One Rh lies 0.06 Å along the normal and 0.06 Å sideways from a site of Pt, with 6 Se at 2.48 Å. One H lies 0.07 Å beyond the sheet's outer plane of atoms, with 1 Se at 1.55 Å and 1 Pt at 1.88 Å. Of the host's atoms, these have drawn apart: Pt–Se from 2.50 to 3.24 Å. The Rh and the H are 3.12 Å apart."}]}], "lowest_neutral_shapes_of_the_search": [{"method": "r²SCAN+rVV10, roughly, in the small cell", "above_the_lowest_eV": 0.0, "net_spin_μB": 0, "structure": "One Rh lies 0.05 Å along the normal and 0.06 Å sideways from a site of Pt, with 6 Se at 2.43, 2.47 (×3) and 2.53 (×2) Å. One H lies 1.37 Å beyond the sheet's outer plane of atoms, in line with a site of Se along the normal, with 1 Se at 1.49 Å. The Rh and the H are 3.61 Å apart."}, {"method": "r²SCAN+rVV10, roughly, in the small cell", "above_the_lowest_eV": 0.09, "net_spin_μB": 0, "structure": "One Rh lies on a site of Pt, with 1 H at 1.80 Å and 6 Se at 2.42, 2.50 (×3), 2.51 and 2.88 Å. One H lies 1.57 Å along the normal and 0.85 Å sideways from a site of Pt, with 1 Se at 1.57 Å and 1 Rh at 1.80 Å. The Rh and the H are 1.80 Å apart."}, {"method": "r²SCAN+rVV10, roughly, in the small cell", "above_the_lowest_eV": 0.37, "net_spin_μB": 0, "structure": "One Rh lies on a site of Pt, with 6 Se at 2.46, 2.49 (×3) and 2.51 (×2) Å. One H lies 0.37 Å beyond the sheet's outer plane of atoms, with 1 Se at 1.53 Å and 1 Pt at 1.96 Å. Of the host's atoms, these have drawn apart: Pt–Se from 2.51 to 2.96 Å. The Rh and the H are 3.44 Å apart."}, {"method": "r²SCAN+rVV10, roughly, in the small cell", "above_the_lowest_eV": 1.01, "net_spin_μB": 2, "structure": "One Rh lies 0.06 Å sideways from a site of Pt, with 6 Se at 2.46, 2.48 (×3) and 2.51 (×2) Å. One H lies 1.29 Å from the sheet's middle plane, with 1 Se at 1.58 Å and 1 Pt at 1.82 Å. Of the host's atoms, these have drawn apart: Pt–Se from 2.51 to 3.23 Å. The Rh and the H are 3.15 Å apart."}], "run_times": ["r²SCAN+rVV10 single point in our DFT code (36 atoms): 16 s on 4 vCPUs (AMD EPYC).", "r²SCAN+rVV10 rough relaxations of the search, up to eight in turn, in our DFT code, 19 runs (37 atoms): 87 to 1,750 s each on 4 vCPUs (AMD EPYC 9755).", "relaxations with a learned potential, and not DFT (37 atoms): 7 s on one shared H100.", "r²SCAN+rVV10 single point in our DFT code, 6 runs (75 to 76 atoms): 33 to 222 s each on 16 vCPUs (AMD EPYC, AMD EPYC 9755).", "r²SCAN+rVV10 relaxation in our DFT code, 16 runs (76 atoms): 114 to 630 s each on 16 vCPUs (AMD EPYC 9755, Intel Xeon 6975P-C).", "HSE06 single point in our DFT code (75 atoms): 195 s on 16 vCPUs (AMD EPYC).", "HSE06 relaxation in our DFT code, 13 runs (76 atoms): 15 to 43 s each on one H100.", "HSE06 search for a lower electronic state in our DFT code, 5 runs (76 atoms): 35 to 56 s each on one H100.", "r²SCAN+rVV10 search for a lower electronic state in our DFT code, 5 runs (76 atoms): 285 to 544 s each on 16 vCPUs (AMD EPYC 9755, Intel Xeon 6975P-C).", "screened hybrid single point in our DFT code (75 atoms): 23 s on one H200.", "screened hybrid single point with a search for a lower electronic state in our DFT code, 4 runs (76 atoms): 43 to 121 s each on one H100.", "rev-vdW-DF2 single point in our DFT code (75 atoms): 33 s on 16 vCPUs (AMD EPYC).", "rev-vdW-DF2 relaxation with a search for a lower electronic state in our DFT code, 4 runs (76 atoms): 127 to 366 s each on 16 vCPUs (AMD EPYC 9755).", "r²SCAN+rVV10 spin–orbit single point in our DFT code (75 atoms): 12 s on one H100.", "r²SCAN+rVV10 spin–orbit single point with a search for a lower electronic state in our DFT code, 4 runs (76 atoms): 22 to 33 s each on one H100."]}